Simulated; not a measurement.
{"formula": "Ba2LaUO6", "space_group": "R-3", "property": "magnetic ground state among collinear orders", "method": {"name": "r²SCAN+U (U = 1 eV on uranium)", "program": "dft", "known_error": "On oxides and halides of Ce and uranium we have tested it on only two measured magnets, which are too few to give its error."}, "notes": ["The moments are spins alone, and a site's is that within a sphere whose radius is about 0.4 of its atom's shortest bond.", "The values with spin–orbit coupling rest on a further run, with no atom moved and the spins started along c. All the others leave it out. A small change in an actinide's spin doesn't show that the coupling matters little.", "The moments on uranium are the spins alone, without the orbital moment, which opposes the spin and is usually as large or larger. The real moments on uranium, and their order, may be quite different, or they may vanish.", "In our tests on UO₂, CeO₂ and CeF₃, the gap in r²SCAN+U was about 1 to 3 eV too narrow (against the measured gaps in Chen and Kaltsoyannis, J. Phys. Chem. C 126, 11426, 2022; Lukens et al., Chemical Science, 2023; and Itoh et al., Journal of Luminescence, 2009).", "With spin–orbit coupling a gap in r²SCAN+U is usually too narrow, so it needn't be nearer the real one than the gap without."], "caution": "Some of these results are doubtful; see the notes after them.", "structure": {"cell": {"a": 6.343, "c": 15.211}, "sites": [["Ba", "6c", 0, 0, 0.2537], ["La", "3a", 0, 0, 0], ["U", "3b", 0, 0, 0.5], ["O", "18f", 0.0232, 0.4323, 0.2478]], "relaxed_in": "r²SCAN+U (U = 1 eV on uranium)", "starting_structure": "a guess, made by putting other elements into another crystal's structure, and relaxing or resizing it with learned potentials"}, "values": {"magnetic_order": "antiferromagnetic", "kind_of_order_is_decided_in_this_method": false, "net_moment_μB_per_formula_unit": 0.0, "site_moments_μB": {"U": [0.91, -0.91]}, "with_spin_orbit": {"sizes_of_spin_moments_μB": {"U": 0.84}}, "without_it_on_the_same_k_points": {"sizes_of_spin_moments_μB": {"U": 0.91}}, "list_of_orders": [{"order": "the ground state's order (spins opposed in all of the U–U pairs at 6.25 Å)", "energy_meV_per_magnetic_atom": -0.4}, {"order": "spins opposed in 1/3 of the U–U pairs at 6.25 Å", "energy_meV_per_magnetic_atom": -0.3}, {"order": "parallel spins", "energy_meV_per_magnetic_atom": 0}, {"order": "spins opposed in 2/3 of the U–U pairs at 6.25 Å", "energy_meV_per_magnetic_atom": 0.0}]}, "ground_state": {"method": "r²SCAN+U", "program": "dft", "energy_above_hull_meV_per_atom": 0}, "notes_on_the_results": {"notes": ["By their coarse meshes of k-points, the list's energies can be several meV off.", "The lowest orders that were compared lie within 1 meV per magnetic atom of each other, so in this method the crystal would order only below about 10 K, if at all, unless other pairs of spins couple more strongly.", "The magnetic order is undecided, since the lowest states are too close to rank with confidence. One of them has a net moment of 1.0 μB per formula unit, and the values are for another. Spins are opposed in all of the U–U pairs at 6.25 Å and in none at 6.34 Å. The spins form alternating (001) layers, 5.1 Å apart. With its spins parallel, the net moment is 1.00 μB per formula unit, which counts the spin outside the spheres too.", "This is the lowest state found from five collinear starts. The list's distances and energies, per U, are from rougher runs with fewer k-points, on the structure relaxed from parallel spins. With the full k-points, and relaxed only where that promised a gain, this state lies 0.3 meV per U below parallel spins. Relaxing this order promised next to no gain, so its structure is the one to which the parallel start relaxed. The gap depends on the order: in r²SCAN+U and on the same k-points, another state, with a net moment of 1.0 μB per formula unit, has a gap that is 0.08 eV narrower. The list leaves out the state without moments, which lies at +864.", "The electrons with a U may settle in several states, and this is the lowest that a search found in this cell."]}}